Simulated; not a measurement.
{"material": "rutile TiO₂ with 1 Si for Ti in 8 formula units, as a (110) film at 0% biaxial strain", "wanted": "its permittivity, soft modes and gap, as a capacitor's dielectric", "series": ["rutile TiO₂ with 1 M for Ti in 8 formula units, as a (110) film at 0% biaxial strain: M changes", "rutile TiO₂ with 1 Si for Ti in 8 formula units, as a (110) film under biaxial strain: the strain changes", "rutile TiO₂ with 1 Si for Ti in 8 formula units, as a (hkl) film at 0% biaxial strain: the film's plane changes"], "method": "Plane-wave PAW DFT in VASP 6.6.1 (a patched build, r10), at 0 K and without spin, in a neutral periodic cell, Ti₇SiO₁₆. It has a cutoff of 600 eV, mostly the GW potentials, a correction for Pulay stress, and 16 k-points, moved a quarter of a step off Γ. The learned potential PET-MAD searched for distortions from 33 shaken starts, and PBEsol relaxed its lowest 2 minima and went on from the lowest. Each functional relaxed the atoms and the lattice itself, and went on downhill wherever a vibration at Γ was unstable, alone or with a strain, whose stiffness was taken from the learned potential. So only distortions with this cell's period were tried. The film is a bulk cell with no surfaces, which can stretch and shear out of its plane. Its strain is counted from the stress-free cell's lattice in the same functional, with the shear that its dopants' order gives it, and is positive in tension. Force constants are by central differences: along all 69 directions in PBEsol, and along the soft and polar ones (11 in r²SCAN+rVV10 and 11 in the LDA) in the others, with PBEsol's between the rest. Optical permittivities and Born charges are by perturbation theory, which VASP doesn't have for meta-GGAs. So each permittivity that is labelled r²SCAN+rVV10 has that functional's structure and forces, but PBEsol's optical part and Born charges on that structure. For fields of 1 MV/cm, the atoms are relaxed at fixed strain under the field's forces on their zero-field Born charges, with the symmetry that the field leaves. Gaps are on a finer mesh through Γ. A hybrid's is for the r²SCAN+rVV10 structure, as PBEsol's gap there plus the hybrid's change from it on a coarse mesh. The dielectric-dependent hybrid is PBE0 with its share of exact exchange set to 1 over PBEsol's mean optical permittivity there.", "definitions": "Permittivities are relative and at fixed strain, for one domain with classical ions at 0 K, and have no part from moving walls, hopping defects or carriers. a, b and c are the conventional axes of the ideal rutile structure, as this cell deforms them. Where it shears them, values along a, b and c are along the three perpendicular directions that lie nearest to them. A mean is a third of the trace. A numerical range is for every force constant being 0.1 eV/Å² stiffer or softer, and a permittivity is given as over a value where a direction that carries a dipole is too flat to resolve. The permittivity between two fields is the change in electric displacement over the change in field, each applied to the relaxed cell. An axis's soft mode is the lowest transverse vibration that gives at least a tenth of the ions' permittivity along it, or else the one that gives most. Where several give about a tenth, a slight change in the forces can change which that is. Even with no strain, a film's plane can split equal vibrations, and so their share. A negative frequency is an imaginary one. A polar distortion is one that allows a polarisation which the ions on their ideal sites wouldn't, and may be only a dopant's off-centring. Shifts are from the nearest ideal sites, less the anions' mean shift. Their polarisation has no part from the electrons, and includes that of the atoms that move around a dopant or vacancy, which isn't ferroelectricity. Space groups hold within 0.012 Å, and coordinations are Hoppe's effective ones. A cell's framework is the bonds of the cations on Ti's sites, up to 1.3 times each one's mean length. The cell counts as its phase while it keeps most of the ideal framework's bonds, gains few others, and keeps roughly its shape, so it may be tilted, distorted, or rebuilt around a dopant.", "known_errors": ["Against measurements, where the first method is judged by marks that were set beforehand. In these checks alone, a cell with any polar distortion counts as having a 1/ε of 0, since none of the measured crystals is ferroelectric.", "1/ε of rutile, anatase, SnO₂ and GeO₂ at room temperature, in r²SCAN+rVV10, PBEsol and the LDA: 7 values are off by a mean 27%, 31% and 21%, or with signs −23%, −31% and −19% (mark 20%). That misses.", "1/ε of rutile, titanates and BaZrO₃ under 50 K, in r²SCAN+rVV10, PBEsol and the LDA: 6 values are off by a mean 32%, 49% and 31%, or with signs −27%, −49% and −2.7% (mark 20%). That misses.", "1/ε between undoped oxides or their axes, in r²SCAN+rVV10, PBEsol and the LDA: 20 changes are off by 23%, 24% and 26% of their mean size (mark 50%); the sign is right in 20, 20 and 20 of 20 (mark 80%). That passes. Scored again afterwards, with each polar cell's own permittivity: 20 changes are off by 24%, 26% and 26% of their mean size; the sign is right in 20, 19 and 20 of 20.", "1/ε with doping or alloying, in rutile, perovskites and MgO, where Al in rutile has only a sign, in r²SCAN+rVV10, PBEsol and the LDA: 7 changes are off by 132%, 122% and 136% of their mean size (mark 50%); the sign is right in 8, 5 and 7 of 10 (mark 80%). That misses. Scored again afterwards, with each polar cell's own permittivity: 7 changes are off by 62%, 72% and 63% of their mean size; the sign is right in 8, 6 and 7 of 10.", "Anatase's soft mode under strain, with no measurement on strained rutile, in r²SCAN+rVV10, PBEsol and the LDA: 3 changes are off by 113%, 121% and 62% of their mean size (mark 50%); the sign is right in 3, 3 and 3 of 3 (mark 100%). That misses.", "SrTiO₃'s permittivity between ±1 MV/cm at room temperature, from a fit that is probably extrapolated, and which of two directions in rutile a field lowers more, in r²SCAN+rVV10, PBEsol and the LDA: 1 value is off by 39%, 54% and 17%, or with signs 39%, 54% and 17% (mark 30%); the sign is right in 1, 1 and 1 of 1 (mark 100%). That misses.", "Undoped oxides' soft modes at room temperature, in r²SCAN+rVV10, PBEsol and the LDA: 11 values are off by a mean 17%, 27% and 15%, or with signs −14%, −27% and −9% (mark 15%). That misses.", "Lattice constants from rutile to RuO₂, IrO₂ and SnO₂, in r²SCAN+rVV10, PBEsol and the LDA: 6 changes are off by 10%, 17% and 16% of their mean size (mark 20%); the sign is right in 6, 6 and 6 of 6 (mark 100%). That passes.", "Undoped oxides' lattice constants at room temperature, in r²SCAN+rVV10, PBEsol and the LDA: 12 values are off by a mean 0.2%, 0.3% and 1.2%, or with signs −0.2%, −0.3% and −1.2% (mark 0.5%). That passes.", "Undoped oxides' optical permittivity, which for the first method is PBEsol's on its structure, in r²SCAN+rVV10, PBEsol and the LDA: 7 values are off by a mean 15%, 16% and 15%, or with signs 15%, 16% and 15% (mark 10%). That misses.", "Undoped oxides' gaps, mostly optical ones, in HSE06, the dielectric-dependent hybrid, r²SCAN+rVV10, PBEsol and the LDA: 18 values are off by a mean 8%, 6%, 29%, 42% and 40%, or with signs −2.6%, 3.0%, −29%, −42% and −40% (mark 10%); 11 changes are off by 38%, 20%, 38%, 48% and 43% of their mean size (mark 50%); the sign is right in 10, 11, 10, 9 and 10 of 11 (mark 80%). That passes.", "Undoped rutile TiO₂ is much too soft here. Its permittivity in r²SCAN+rVV10 is about 270 along a and 440 along c, against a measured 90 and 167 at room temperature, and 115 and 251 at 4 K (Samara and Peercy). So it probably turns polar too readily with strain or dopants. In PBEsol even the stress-free crystal distorts, by its vibration at (½, ½, ¼), which the real one doesn't.", "A ferroelectric cell's permittivity is that of one frozen domain. So a dopant or strain that makes it more polar can lower it here, and yet raise it at room temperature, by bringing the Curie point nearer. No such permittivity has a check against measurements.", "A finer k-mesh moved a soft mode's force constant by up to 0.1 eV/Å² in rutile, anatase and SrTiO₃, which is about 3% of a permittivity of 100, and 30% of one of 1,000. Equivalent axes can differ by as much. Four cases were repeated whole on finer meshes, which moved their gaps by under 1%.", "In the first 63 repeats in Quantum ESPRESSO, with other potentials, PBEsol's 1/ε differed by a median 3%. Soft crystals differed more: KTaO₃'s permittivity was about 330 here and 2,500 there, and BaO's 109 and 75.", "A doped cell is one arrangement, and not an average over them. So the arrangement, and the cell's shape, can decide the sign of a change, and of a trend with the share.", "The learned potential slightly favours polar forms. Of the first 135 cells that were searched again from another seed, two ended lower, by 1 and 4 meV per formula unit. "], "static_permittivity_normal_to_the_film": {"r²SCAN+rVV10": 78.2, "PBEsol": 77.0, "LDA": 77.6}, "static_permittivity_along_a_b_c": {"r²SCAN+rVV10": [85.0, 85.0, 118], "PBEsol": [88.8, 88.8, 149], "LDA": [80.6, 80.6, 123]}, "mean_static_permittivity": {"r²SCAN+rVV10": 96.2, "PBEsol": 109, "LDA": 94.6}, "principal_static_permittivities": {"r²SCAN+rVV10": [77.9, 91.9, 119], "PBEsol": [75.9, 101, 150], "LDA": [77.3, 83.6, 123]}, "optical_permittivity_along_a_b_c": {"PBEsol on the r²SCAN+rVV10 structure": [6.72, 6.72, 8.04], "PBEsol": [6.61, 6.61, 7.98], "LDA": [6.79, 6.79, 8.08]}, "normal to the film": {"static_permittivity's_numerical_range": {"r²SCAN+rVV10": [75.7, 81.1], "PBEsol": [73.9, 80.6], "LDA": [75.5, 80.0]}, "permittivity_between_fields_of_±1_MV_per_cm": {"r²SCAN+rVV10": 80.3, "PBEsol": 76.7, "LDA": 81.3}, "polarisation_gained_in_each_field_uC_per_cm2": {"r²SCAN+rVV10": [7.03, 7.03], "PBEsol": [6.7, 6.7], "LDA": [7.11, 7.11]}, "energy_stored_in_each_field_J_per_cm3": {"r²SCAN+rVV10": [3.54, 3.54], "PBEsol": [3.32, 3.32], "LDA": [3.63, 3.63]}}, "soft_mode_along_a_b_c_per_cm": {"r²SCAN+rVV10": [171, 171, 125], "PBEsol": [79, 79, 114], "LDA": [160, 160, 124]}, "its_share_of_the_ions'_permittivity": {"r²SCAN+rVV10": [0.24, 0.24, 0.37], "PBEsol": [0.13, 0.13, 0.48], "LDA": [0.29, 0.29, 0.4]}, "the_cell's_lowest_and_highest_optical_vibration_per_cm": {"PBEsol": [72, 812]}, "gap_eV": {"r²SCAN+rVV10": 2.22, "PBEsol": 1.86, "LDA": 1.81, "HSE06": 3.43, "dielectric-dependent hybrid": 3.14}, "dielectric-dependent_hybrid's_share_of_exact_exchange": 0.14, "space_group": {"r²SCAN+rVV10": "C2/m", "PBEsol": "C2/m", "LDA": "C2/m"}, "a_b_c_A": {"r²SCAN+rVV10": [4.539, 4.539, 2.921], "PBEsol": [4.551, 4.551, 2.913], "LDA": [4.506, 4.506, 2.895]}, "angles_deg": {"r²SCAN+rVV10": [89.9, 89.9, 89.8], "PBEsol": [89.9, 89.9, 89.7], "LDA": [90.0, 90.0, 89.9]}, "volume_per_formula_unit_A3": {"r²SCAN+rVV10": 30.09, "PBEsol": 30.16, "LDA": 29.39}, "mean_polar_shift_of_Ti_along_a_b_c_A": {"r²SCAN+rVV10": [0.0, 0.0, 0.0], "PBEsol": [0.0, 0.0, 0.0], "LDA": [0.0, 0.0, 0.0]}, "as_a_film": {"normal_along_a_b_c": [0.71, 0.71, 0.0], "mean_stress_in_the_plane_GPa": {"r²SCAN+rVV10": 0.0, "PBEsol": 0.0, "LDA": 0.0}, "energy_over_the_stress-free_cell_meV_per_formula_unit": {"r²SCAN+rVV10": 0.0, "PBEsol": 0.0, "LDA": 0.0}}, "what_explains_them_in_r²SCAN+rVV10": {"by_element": {"Ti": {"mean_bond_A": 1.944, "shortest_bond_A": 1.873, "coordination": 5.8, "largest_shift_A": 0.15, "mean_PBEsol_born_charge_along_a_b_c_e": [5.9, 5.9, 7.21]}, "Si": {"mean_bond_A": 1.807, "shortest_bond_A": 1.78, "coordination": 5.9, "largest_shift_A": 0.0, "mean_PBEsol_born_charge_along_a_b_c_e": [4.7, 4.7, 5.33]}, "O": {"largest_shift_A": 0.16, "mean_PBEsol_born_charge_along_a_b_c_e": [-2.87, -2.87, -3.49]}}, "framework's_bonds": {"ideal": 48, "lost": 0, "new": 0}, "valence_edge": {"over_the_mean_potential_at_the_oxygen_cores_eV": 122.89, "elements'_shares": {"O": 0.98}}, "conduction_edge": {"over_the_mean_potential_at_the_oxygen_cores_eV": 125.11, "elements'_shares": {"Ti": 0.92, "O": 0.07}}}, "changes": {"from": "rutile TiO₂ with 1 Si for Ti in 8 formula units, stress-free", "1000 over the mean static permittivity": {"r²SCAN+rVV10": 0.0, "PBEsol": 0.0, "LDA": 0.0, "methods_agree_on_the_sign": "too close to tell"}, "the gap, in eV": {"r²SCAN+rVV10": 0.0, "PBEsol": 0.0, "LDA": 0.0, "HSE06": 0.0, "dielectric-dependent hybrid": 0.0, "methods_agree_on_the_sign": "too close to tell"}}, "r²SCAN+rVV10_structure": {"cell_A": [[4.548, 4.548, 0.006], [4.531, -4.531, 0.0], [-4.543, -0.013, -5.845]], "fractional_positions": {"Ti": "0.3487 0.8715 0.7429; 0.9013 0.3785 0.7571; 0.2612 0.2485 0.4970; 0.6250 0.1250 0.2500; 0.9888 0.0015 0.0030; 0.7301 0.7486 0.4973; 0.5199 0.5014 0.0027", "Si": "0.1250 0.6250 0.2500", "O": "0.3752 0.1806 0.7521; 0.3752 0.5715 0.7521; 0.0514 0.7375 0.4751; 0.4243 0.7380 0.4761; 0.1250 0.3311 0.2500; 0.1250 0.9189 0.2500; 0.1986 0.5125 0.0249; 0.8748 0.0694 0.7479; 0.8748 0.6785 0.7479; 0.5597 0.2530 0.5060; 0.9491 0.2508 0.5016; 0.6250 0.4273 0.2500; 0.3009 0.9992 0.9984; 0.6903 0.9970 0.9940; 0.6250 0.8227 0.2500; 0.8257 0.5120 0.0239"}}, "notes_on_the_results": {"doubts": ["The dopants have one of several orientations to the film, the same at every strain. In the stress-free cell, PBEsol's permittivity is 77.4 normal to this plane, and 77.4 to 101 over the planes that are equivalent without dopants or distortions."]}, "run_times": ["a search with the learned potential PET-MAD, 2 runs (24 atoms): 70 to 82 s each on 16 vCPUs (AMD EPYC, Intel Xeon).", "PBEsol relaxation in VASP, 6 runs (24 atoms): 188 to 534 s each on 16 vCPUs (AMD EPYC).", "PBEsol forces on displaced atoms in VASP, 8 runs (24 atoms): 578 to 1,059 s each on 16 vCPUs (AMD EPYC, Intel Xeon).", "r²SCAN+rVV10 relaxation in VASP, 2 runs (24 atoms): 804 to 950 s each on 16 vCPUs (AMD EPYC, Intel Xeon).", "PBEsol permittivity and Born charges by perturbation theory in VASP, 3 runs (24 atoms): 1,089 to 1,327 s each on 16 vCPUs (AMD EPYC).", "r²SCAN+rVV10 forces on displaced atoms in VASP, 10 runs (24 atoms): 619 to 892 s each on 16 vCPUs (AMD EPYC).", "r²SCAN+rVV10 relaxation under constant forces in VASP (24 atoms): 1,017 s on 16 vCPUs (AMD EPYC).", "r²SCAN+rVV10 levels on a fine mesh in VASP (24 atoms): 428 s on 16 vCPUs (AMD EPYC).", "PBEsol relaxation under constant forces in VASP (24 atoms): 286 s on 16 vCPUs (AMD EPYC).", "PBEsol levels on a fine mesh in VASP, 3 runs (24 atoms): 146 to 297 s each on 16 vCPUs (AMD EPYC, Intel Xeon).", "LDA relaxation in VASP, 2 runs (24 atoms): 269 to 395 s each on 16 vCPUs (AMD EPYC, Intel Xeon).", "LDA forces on displaced atoms in VASP, 6 runs (24 atoms): 149 to 741 s each on 16 vCPUs (AMD EPYC, Intel Xeon).", "LDA permittivity and Born charges by perturbation theory in VASP (24 atoms): 911 s on 16 vCPUs (AMD EPYC).", "LDA relaxation under constant forces in VASP (24 atoms): 416 s on 16 vCPUs (AMD EPYC).", "LDA levels on a fine mesh in VASP (24 atoms): 140 s on 16 vCPUs (Intel Xeon).", "HSE06 single point in VASP, 2 runs (24 atoms): 509 to 583 s each on 32 vCPUs (AMD EPYC, Intel Xeon).", "dielectric-dependent hybrid single point in VASP (24 atoms): 486 s on 32 vCPUs (AMD EPYC)."]}